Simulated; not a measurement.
{"series": "Al(C2H5)3* + RuF5* → Al(C2H5)3F* + RuF4*, on the clean faces of conductors", "what_changes": "the face", "about": "These values are gathered from the members' own records, and the series may have further members that aren't given here. A pair of members is compared in the methods that have both. The methods disagree on it if two put it in opposite orders, each by more than any stated margin, and it's otherwise too close to tell if one is within that margin. Signs are counted likewise. A percentage is null where the mean size is within the margin. Agreement between methods doesn't show that they're right.", "quantities": [{"quantity": "the reaction's energy, in eV", "methods_and_checks": ["Plane-wave PAW DFT. rev-vdW-DF2 made the structures and vibrations, from starts that learned potentials proposed, and r²SCAN+rVV10, optB88-vdW and RPBE are single points on those structures. optB88-vdW is close kin to rev-vdW-DF2, so their agreement shows little, and RPBE has no dispersion, so it binds large fragments too weakly. A star marks what is adsorbed. Each fragment is alone in its cell on a clean face, where a film that grows is crowded and rough. Energies are electronic, with no zero-point energy unless they say so. Against 9 binding energies of H, O and small molecules on Ru, Rh and Ir, derived from measurements, the mean absolute error was 0.33 eV (29% of the mean size) in rev-vdW-DF2, 0.49 (43%) in r²SCAN+rVV10, 0.33 (29%) in optB88-vdW and 0.29 (25%) in RPBE. In rev-vdW-DF2, all of them were too strong. RPBE's error is mostly that of NH₃ and two alkanes, which it binds too weakly or not at all. In rev-vdW-DF2, 7 differences between them of over 0.2 eV (0.61 on average) were 25% off, and 100% had the right sign. So rev-vdW-DF2 missed our pass mark (0.2 eV and 25%, with differences under 50% off and 85% right in sign). Trends between faces are barely tested. No measured case had a halogen, a precursor or a large ligand, or was on Mo or a compound. In all 26 whole reactions that were checked against tabulated enthalpies (of metal halides, carbonyls and RuO₄), all four methods put the way from the gaseous precursor to the film too far uphill, by a mean 1.6 to 1.9 eV a molecule (47% to 57% of the mean size). Their spread doesn't show this error, and how it's shared among the steps is unknown."], "members": [{"member": "RuAl(100)", "rev-vdW-DF2": -1.88, "r²SCAN+rVV10": -1.86, "optB88-vdW": -2.07, "RPBE": -2.12}, {"member": "RuAl(110)", "note": "RuF4* has a moment, but r²SCAN+rVV10 would make the whole slab a magnet. So that method ran without spin, and its energy includes rev-vdW-DF2's change with spin, of -0.00 eV.", "rev-vdW-DF2": -1.28, "r²SCAN+rVV10": -1.3, "optB88-vdW": -1.26, "RPBE": -1.04}], "agreement": {"margin": 0.05, "all methods but RPBE": {"on_each_member's_sign": {"agree": 2, "disagree": 0}, "on_each_pair's_order": {"agree": 1, "disagree": 0}}, "all methods": {"on_each_member's_sign": {"agree": 2, "disagree": 0}, "on_each_pair's_order": {"agree": 1, "disagree": 0}}, "r²SCAN+rVV10 against rev-vdW-DF2": {"on_each_member's_sign": {"agree": 2, "disagree": 0}, "on_each_pair's_order": {"agree": 1, "disagree": 0}, "mean_difference": 0.0, "mean_absolute_difference_as_percent_of_the_mean_size": 1.3, "mean_absolute_difference_in_changes_between_members_as_percent_of_their_mean_size": 6.7}, "optB88-vdW against rev-vdW-DF2": {"on_each_member's_sign": {"agree": 2, "disagree": 0}, "on_each_pair's_order": {"agree": 1, "disagree": 0}, "mean_difference": -0.085, "mean_absolute_difference_as_percent_of_the_mean_size": 6.6, "mean_absolute_difference_in_changes_between_members_as_percent_of_their_mean_size": 35.0}, "RPBE against rev-vdW-DF2": {"on_each_member's_sign": {"agree": 2, "disagree": 0}, "on_each_pair's_order": {"agree": 1, "disagree": 0}, "mean_difference": 0.0, "mean_absolute_difference_as_percent_of_the_mean_size": 15.2, "mean_absolute_difference_in_changes_between_members_as_percent_of_their_mean_size": 80.0}}}, {"quantity": "the barrier, as the rise from the reactants to the highest of them, the top and the products, in eV", "methods_and_checks": ["Plane-wave PAW DFT. rev-vdW-DF2 made the structures and vibrations, from starts that learned potentials proposed, and r²SCAN+rVV10, optB88-vdW and RPBE are single points on those structures. optB88-vdW is close kin to rev-vdW-DF2, so their agreement shows little, and RPBE has no dispersion, so it binds large fragments too weakly. A star marks what is adsorbed. Each fragment is alone in its cell on a clean face, where a film that grows is crowded and rough. Energies are electronic, with no zero-point energy unless they say so. Against 15 barriers of small molecules on Ru, Rh, Ir and NiAl, derived from measurements (three are those of functionals that match molecular beams, one of them RPBE), the mean absolute error was 0.41 eV (46% of the mean size) in rev-vdW-DF2, 0.50 (55%) in r²SCAN+rVV10, 0.35 (39%) in optB88-vdW and 0.16 (18%) in RPBE. On average rev-vdW-DF2 put the 7 from the gas 0.56 eV (77%) too low, the 5 splittings on the surface 0.29 eV (31%) too low and the 3 recombinations 0.28 eV (22%) too high. In rev-vdW-DF2, 29 differences between them of over 0.2 eV (0.87 on average) were 58% off, and 86% had the right sign. So rev-vdW-DF2 missed our pass mark (0.2 eV and 25%, with differences under 50% off and 85% right in sign). RPBE met it. Trends between faces are barely tested. No measured case had a halogen, a precursor or a large ligand, or was on Mo or a silicide. In all 26 whole reactions that were checked against tabulated enthalpies (of metal halides, carbonyls and RuO₄), all four methods put the way from the gaseous precursor to the film too far uphill, by a mean 1.6 to 1.9 eV a molecule (47% to 57% of the mean size). Their spread doesn't show this error, and how it's shared among the steps is unknown."], "members": [{"member": "RuAl(100)", "note": "On the lowest proposed path DFT couldn't converge this step's saddle, so the barrier is only an estimate, which may be too high or too low. Further bonds part past its top. The minimum just before the top, with the reactants side by side, lies 0.20 eV below them apart, so the barrier from there is that much higher.", "rev-vdW-DF2": 0.23, "r²SCAN+rVV10": 0.29, "optB88-vdW": 0.17, "RPBE": 0.29}, {"member": "RuAl(110)", "note": "Further bonds part past its top. RuF4* has a moment, but r²SCAN+rVV10 would make the whole slab a magnet. So that method ran without spin, and its energy includes rev-vdW-DF2's change with spin, of -0.00 eV.", "rev-vdW-DF2": 0.44, "r²SCAN+rVV10": 0.36, "optB88-vdW": 0.5, "RPBE": 0.62}], "agreement": {"margin": 0.05, "all methods but RPBE": {"on_each_member's_sign": {"agree": 2, "disagree": 0}, "on_each_pair's_order": {"agree": 1, "disagree": 0}}, "all methods": {"on_each_member's_sign": {"agree": 2, "disagree": 0}, "on_each_pair's_order": {"agree": 1, "disagree": 0}}, "r²SCAN+rVV10 against rev-vdW-DF2": {"on_each_member's_sign": {"agree": 2, "disagree": 0}, "on_each_pair's_order": {"agree": 1, "disagree": 0}, "mean_difference": -0.01, "mean_absolute_difference_as_percent_of_the_mean_size": 20.9, "mean_absolute_difference_in_changes_between_members_as_percent_of_their_mean_size": 66.7}, "optB88-vdW against rev-vdW-DF2": {"on_each_member's_sign": {"agree": 2, "disagree": 0}, "on_each_pair's_order": {"agree": 1, "disagree": 0}, "mean_difference": 0.0, "mean_absolute_difference_as_percent_of_the_mean_size": 17.9, "mean_absolute_difference_in_changes_between_members_as_percent_of_their_mean_size": 57.1}, "RPBE against rev-vdW-DF2": {"on_each_member's_sign": {"agree": 2, "disagree": 0}, "on_each_pair's_order": {"agree": 1, "disagree": 0}, "mean_difference": 0.12, "mean_absolute_difference_as_percent_of_the_mean_size": 35.8, "mean_absolute_difference_in_changes_between_members_as_percent_of_their_mean_size": 57.1}}}]}